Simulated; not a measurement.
{"formula": "ZrIrBi", "space_group": "F-43m", "property": "Seebeck coefficient against doping and temperature", "of": {"carriers": "holes"}, "method": {"name": "Boltzmann equation at a constant relaxation time, on HSE06's bands with spin–orbit coupling, as our own script fitted them to its levels and r²SCAN's", "program": "The DFT code and BoltzTraP2 26.3.1", "known_error": "In our tests on 16 doped crystals with gaps under 1 eV in r²SCAN, it missed 66 measured coefficients by 20 μV/K in the median, and nine in ten by under 70."}, "notes": ["BoltzTraP2 interpolated the bands from 81 k-points that symmetry leaves distinct, and misses further points near the edges by about 1 meV.", "In an intermetallic compound of a transition metal, HSE06 can make the gap far too wide.", "Each mass is that of one parabolic band with as many holes and the same conductivity or Seebeck coefficient. Those are of the holes alone, and count the undoped crystal's own among them.", "While one sign of carrier conducts, the coefficient depends on how the relaxation time changes with energy, and not on its length. The second set of values has scattering in proportion to the density of states, which in doped crystals missed measurements by more, nearly always falling short, and sometimes had the wrong sign.", "Doping only moves the Fermi level in the static crystal's bands, which is crude at 10²¹ per cm³. Phonon drag and polarons are left out, and whether the crystal can be so doped or so heated isn't calculated.", "The remaining notes are on the crystal's structure and ground state.", "Without spin–orbit coupling, the gap in r²SCAN of a compound of Pb, Bi or Po can be far wider than the real one, as it is in PbTe and Bi₂Te₃.", "With spin–orbit coupling a gap in r²SCAN is usually too narrow, so it needn't be nearer the real one than the gap without."], "caution": "Some of these results are doubtful; see the notes after them.", "structure": {"cell": {"a": 6.443}, "sites": [["Zr", "4a", 0, 0, 0], ["Ir", "4c", 0.25, 0.25, 0.25], ["Bi", "4b", 0.5, 0.5, 0.5]], "relaxed_in": "r²SCAN", "starting_structure": "a calculated one, made by putting other elements into a structure from the Materials Project or the Crystallography Open Database and relaxing it with the learned potential PET-OMat"}, "values": {"net_doping_per_cm3": [1e+18, 1e+19, 1e+20, 1e+21], "seebeck_coefficient_microvolt_per_K": {"300 K": [478, 283, 116, 47], "600 K": [580, 384, 200, 92], "900 K": [465, 455, 269, 131]}, "seebeck_coefficient_with_scattering_by_density_of_states_microvolt_per_K": {"300 K": [420, 228, 74, -4], "600 K": [505, 316, 134, 13], "900 K": [-246, 340, 181, 38]}, "conductivity_over_relaxation_time_1e18_per_ohm_m_s": {"300 K": [0.052, 0.52, 4.9, 37], "600 K": [0.047, 0.47, 4.5, 36], "900 K": [0.053, 0.43, 4.1, 35]}, "undoped_seebeck_coefficient_microvolt_per_K": {"600 K": -319, "900 K": -187}, "undoped_seebeck_coefficient_with_scattering_by_density_of_states_microvolt_per_K": {"600 K": -632, "900 K": -418}, "undoped_conductivity_over_relaxation_time_1e18_per_ohm_m_s": {"600 K": 0.0019, "900 K": 0.042}, "undoped_carriers_of_each_sign_per_cm3": {"600 K": 9900000000000000.0, "900 K": 2.6e+17}, "fermi_level_below_the_valence_band_top_eV": {"300 K": [-0.08, -0.02, 0.08, 0.31], "600 K": [-0.22, -0.1, 0.04, 0.29], "900 K": [-0.38, -0.2, -0.01, 0.26]}, "conductivity_mass_in_electron_masses": {"300 K": [0.54, 0.54, 0.58, 0.76], "600 K": [0.6, 0.6, 0.62, 0.78], "900 K": [0.66, 0.66, 0.68, 0.81]}, "seebeck_mass_in_electron_masses": {"300 K": [0.88, 0.89, 0.93, 1.6], "600 K": [0.98, 0.99, 1.0, 1.6], "900 K": [1.2, 1.2, 1.2, 1.7]}, "highest_power_factor_over_relaxation_time_1e10_W_per_m_K2_s": {"300 K": 8.3, "600 K": 31, "900 K": 60}, "doping_at_that_power_factor_per_cm3": {"300 K": 1e+21, "600 K": 1e+21, "900 K": 1e+21}, "seebeck_coefficient_at_that_power_factor_microvolt_per_K": {"300 K": 47, "600 K": 92, "900 K": 131}, "with_a_coefficient_of_at_least_100_microvolt_per_K": {"highest_power_factor_over_relaxation_time_1e10_W_per_m_K2_s": {"300 K": 6.6, "600 K": 27}, "doping_at_that_power_factor_per_cm3": {"300 K": 8e+19, "600 K": 7e+20}, "seebeck_coefficient_at_that_power_factor_microvolt_per_K": {"300 K": 128, "600 K": 100}}, "gap_of_these_bands_eV": 0.77}, "ground_state": {"method": "r²SCAN", "program": "dft", "energy_above_hull_meV_per_atom": 0, "magnetic_order": "none"}, "notes_on_the_results": {"notes": ["The bands are r²SCAN's, corrected by a fit to HSE06's own levels at 58 k-points. Near the edges the fit misses a point that is left out of it by about 1 meV, on average.", "The bands have a gap of 0.77 eV, against a gap of 0.42 eV in r²SCAN with spin–orbit coupling.", "Within 0.3 eV of their top, the valence bands have maxima at Γ (one valley, shared by 2 bands).", "The undoped crystal's own electrons and holes change the coefficient by 10 μV/K or more up to 10¹⁸ per cm³ at 900 K, and the second set's often at heavier doping and lower temperature too. Those values hang on the gap, and on giving electrons and holes the same relaxation time.", "The undoped values hang on the gap, and the coefficient above all on the assumption that electrons and holes have the same relaxation time. At 600 K they hold only for a perfect crystal, since a real one's defects can outnumber so few carriers. At 300 K the gap is too wide for the sums to give them.", "The highest power factor is sought among the dopings of 10¹⁷ to 10²¹ per cm³ that give the coefficient the carriers' own sign, and leave the Fermi level within 0.5 eV of the gap. At 300, 600 and 900 K it is still rising at one of those limits. At 300 and 600 K its coefficient is under 100 μV/K in size, so the carriers' own conduction of heat would leave a poor thermoelectric."]}, "run_times": {"this_property": ["r²SCAN+SOC single point with band energies, 8 runs (3 atoms, 7×7×7 k-mesh): from 12 s (bands at 7 k-points) to 18 s (bands at 51 k-points) on 4 vCPUs (Intel Xeon), summing to 1.9 min.", "Gaussian-process model of a hybrid's correction to the bands, 3 runs: 1 to 2 s each on 4 vCPUs (AMD EPYC), summing to 5 s.", "HSE06+SOC single point with band energies, 2 runs (3 atoms, 5×5×5 k-mesh, light settings): 72 s (bands at 28 k-points) and 1.8 min (bands at 20 k-points) on 16 vCPUs (Intel Xeon).", "BoltzTraP2, band interpolation and Boltzmann transport (3 atoms, 10 bands, 81 irreducible k-points): 15 s on 4 vCPUs (AMD EPYC).", "BoltzTraP2, band interpolation and search for valleys (3 atoms, 10 bands, 81 irreducible k-points): 10 s on 4 vCPUs (AMD EPYC).", "Together these used 58 vCPU-minutes."]}}